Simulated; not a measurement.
{"formula": "ScCo2Ga3", "space_group": "Cmcm", "property": "Bader charges", "method": {"name": "r²SCAN, with Bader's analysis of the density", "program": "our DFT code", "known_error": "In our tests on over 100 crystals, our DFT code's and VASP's mean charges of an element differed by 0.01 e in the median, and by about 0.3 e at most, in perchlorates, where our DFT code's match a calculation with all the electrons."}, "notes": ["Sites are numbered by element in the order of the structure's list, and are given only where an element's atoms differ by 0.05 e or more.", "A Bader charge is not an oxidation state: in a salt it's usually smaller, and in an alloy it also counts how the atoms share the space.", "Our own script averages the atoms' charges, and gives any maximum of the density on a bond between two like atoms of a non-metal or metalloid to those atoms.", "Electrons between the atoms, as in an electride, count as an atom's unless the density has a maximum there.", "The remaining notes are on the crystal's structure and ground state.", "r²SCAN puts the magnetic metals Cr, Fe and Co too low in energy beside many of their compounds, so one that has been made can seem unstable, most of all where that element is among its competing phases."], "caution": "The crystal's structure or ground state is in some doubt; see the notes after the results.", "values": {"mean_charges_e": {"Sc": 1.54, "Co": -0.62, "Ga": -0.1}, "charges_of_unlike_sites_e": {"Ga1": -0.02, "Ga2": -0.14}, "mean_basin_volumes_Å3": {"Sc": 11.8, "Co": 14.2, "Ga": 15.8}}, "structure": {"cell": {"a": 8.69, "b": 7.69, "c": 5.248}, "sites": [["Sc", "4c", 0, 0.1212, 0.25], ["Co", "8e", 0.2707, 0, 0], ["Ga", "4c", 0, 0.4971, 0.25], ["Ga", "8g", 0.1712, 0.773, 0.25]], "relaxed_in": "r²SCAN", "starting_structure": "a calculated one from the Alexandria database"}, "ground_state": {"method": "r²SCAN", "program": "our DFT code", "energy_above_hull_meV_per_atom": 75, "magnetic_order": "antiferromagnetic"}, "notes_on_the_results": {"notes": ["The remaining notes are on the crystal's structure and ground state.", "DFT often gives a metal weak moments that the real one lacks, so this one's may not be real."]}, "run_times": {"this_property": ["Our DFT code, r²SCAN single point with Bader charges (12 atoms, 490 k-points, spin-polarised): 1.8 min on 16 vCPUs (AMD EPYC)."]}}